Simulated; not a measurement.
{"material": "amorphous SiO₂/largely crystalline HfO₂ with an oxide layer of 50% Mg and 50% V, at 3.6×10¹⁴ cations/cm²", "family": "thinner and thicker dipole layers between amorphous silica and largely crystalline hafnia", "design": {"dopant": "V", "codopant": "Mg", "share": 50, "cations": 4}, "added_cations_1e14_per_cm2": {"Mg": 1.81, "V": 1.81}, "method": "Learned potentials made this structure. NEP89 quenched the two films, and PET-MAD relaxed them, and then, with every mass set to 25 u, melted the middle of the stack at 5000 K, held it at 3200 K for 4.5 ps, cooled it to 1400 K in 9 ps and then to 100 K, and relaxed it. r²SCAN at 500 eV (PAW, Γ point, dipole correction) then relaxed it for up to 12 steps, towards 0.12 eV/Å. Atoms tagged 0 stayed where the potentials put them, and those tagged 2 moved as one body. The undoped stacks' and crystalline oxides' values were calculated beforehand in the DFT code, with the same PAW files. A threshold shift is the vacuum step of a blank, which is the same stack with a layer of HfO₂, less this stack's. The blank's layer has as many cations as this one. What HSE06 adds to the blank is taken from a blank with eight. No cell was tested for whether bonds still join the silica to the hafnia.", "check_against_measurements": "At this dose the method failed its check. With La, Al and Y, mean shifts from the blank were 0.165 V off, where predicting no shift gives 0.166, though the three came out in the measured order. From the stack with no layer, which wasn't the check's zero, they were 0.05 V off. The measured values were interpolated or scaled from other doses, and the other elements and quantities are unchecked at this one. Measured with Mg alone, in other stacks: −0.2 V (Ritzenthaler et al., ICICDT 2015) and −0.5 V (Sato et al., VLSI Symposium 2008), both at unknown doses. No measured shift was compared for V.", "limits": "There is no silicon channel, gate metal or fixed charge, and the layer was put at the interface by hand. The potentials have no explicit long-range electrostatics. PET-MAD's energies favour large dipoles more than r²SCAN's do, so it probably exaggerates differences between layers. The slab's free faces can set its gap. The melt's height is fixed by an assumed volume for each oxide, which the added thickness mostly repeats.", "note": "This is one small glass. Its step scatters from glass to glass by 0.6 to 1.2 V, depending on the layer, so only the mean of many is a prediction. A state's shares are as the DFT code divides it among the atoms, and another division would give other shares.", "zero_of_the_shifts": "The blank only adds HfO₂ to HfO₂, which should shift nothing, yet its vacuum step lies 0.21 ± 0.05 V from that of the stack with no layer, for an unknown cause. So the zero of these shifts is unsure by about that much, and those from the blank were mostly more negative than the measured ones. This layer's mean shift is negative from the blank and positive from the stack with no layer, so the calculation doesn't show which way it moves a threshold.", "threshold_shift_of_all_cells_V": {"mean": -0.188, "standard_error": 0.069, "cells": 125, "mean_from_the_stack_with_no_layer": 0.022}, "r2SCAN": {"vacuum_step_hafnia_less_silica_eV": -0.466, "slab_gap_eV": 2.638, "highest_filled_state_shares": {"Si": 0.0, "O": 0.95, "Hf": 0.05, "Mg": 0.0, "V": 0.0}, "lowest_empty_state_shares": {"Si": 0.0, "O": 0.26, "Hf": 0.03, "Mg": 0.01, "V": 0.7}, "threshold_shift_V": -1.19, "largest_force_left_eV_per_angstrom": 0.097, "dopants": {"Mg": {"effective_coordination_number": 3.85, "oxygen_bond_angstrom": 2.046, "share_of_its_oxygens_on_Si": 0.38, "share_of_its_oxygens_on_Hf": 0.75}, "V": {"effective_coordination_number": 3.61, "oxygen_bond_angstrom": 1.711, "share_of_its_oxygens_on_Si": 0.12, "share_of_its_oxygens_on_Hf": 0.75}}, "Si_O_Si_bridges": 46, "oxygens_on_one_Si": 4, "O_O_bonds": 0}, "structure_from_the_learned_potentials": {"cell_angstrom": [10.5, 10.5, 28.0], "elements": "Si O O Si O O Si O O O O O O O O O O O Si Si O Si O O O O Si Si O O Si O O Si Si O Si O Si Si O O O O Si Si O O O O O O O Si Si O O O Si Si Si O O Si O O O Si O O O Si O O O O Hf O O O O Hf O O O O Hf O O O O O O Hf O Hf O O Hf O O O O Hf Hf Hf Hf Hf O Hf Hf Hf Hf O Hf Hf Hf O Hf O O O O Hf O Hf O O O O O O O O O O Hf O O Hf O Hf O O O O O O Mg O O Mg V V O", "tags": "00100110100011011001000010011011101100100111100001101101110010010111010111121121111211222212122221221222112121112122112211122111221212221122211211111111111", "positions_angstrom": [[9.808, 4.388, 6.153], [6.827, 3.411, 7.947], [8.972, 6.363, 12.132], [0.954, 9.727, 6.601], [6.502, 7.398, 5.605], [4.647, 6.57, 10.18], [2.933, 4.453, 9.222], [2.878, 5.903, 8.509], [8.651, 7.6, 9.908], [0.759, 0.532, 5.615], [5.803, 4.938, 6.157], [9.678, 7.114, 7.609], [4.462, 2.987, 14.362], [4.788, 10.316, 11.072], [9.866, 4.404, 7.768], [3.5, 8.605, 9.28], [9.764, 0.928, 12.056], [4.779, 7.23, 7.442], [6.358, 0.833, 6.589], [8.573, 0.13, 11.271], [8.28, 4.0, 5.759], [10.03, 7.358, 6.046], [0.396, 3.266, 5.661], [7.738, 0.859, 7.488], [6.32, 4.16, 10.514], [0.888, 8.255, 5.92], [6.811, 3.658, 6.351], [9.3, 7.775, 11.384], [2.296, 9.655, 11.351], [4.859, 0.7, 7.305], [0.04, 3.963, 9.18], [2.91, 7.181, 12.136], [5.018, 2.458, 11.9], [3.263, 0.778, 7.739], [5.824, 3.304, 9.198], [2.885, 4.739, 10.846], [3.914, 7.117, 8.785], [10.159, 9.804, 7.623], [5.685, 1.162, 11.087], [6.037, 6.415, 6.8], [4.265, 3.652, 8.766], [9.659, 3.63, 12.373], [5.87, 1.739, 9.594], [1.598, 3.692, 8.842], [3.777, 6.01, 11.442], [0.844, 1.93, 6.466], [7.196, 6.24, 7.959], [6.655, 10.052, 5.608], [10.175, 5.834, 5.479], [1.494, 2.24, 12.212], [10.36, 5.168, 10.28], [2.39, 1.992, 7.029], [0.409, 7.955, 11.595], [3.431, 9.913, 10.253], [7.415, 8.677, 6.002], [8.595, 9.136, 11.908], [10.145, 2.653, 10.09], [3.129, 0.737, 9.352], [9.21, 0.554, 8.134], [8.287, 7.394, 8.377], [10.488, 2.34, 11.662], [6.299, 2.237, 5.744], [8.869, 8.301, 5.358], [1.819, 8.417, 12.311], [10.222, 1.77, 7.665], [6.854, 3.945, 13.289], [7.152, 0.792, 11.623], [5.844, 3.949, 12.081], [7.6, 8.695, 7.644], [8.925, 0.212, 9.695], [2.43, 9.941, 7.269], [10.075, 5.187, 11.893], [4.21, 9.576, 17.108], [3.498, 2.775, 18.327], [6.745, 4.676, 16.676], [6.224, 8.99, 22.631], [4.542, 0.976, 18.423], [1.266, 8.602, 17.457], [2.726, 8.992, 22.633], [9.8, 2.696, 18.831], [9.347, 7.434, 17.568], [9.826, 9.369, 17.365], [6.316, 2.37, 18.796], [4.471, 6.587, 20.629], [0.8, 5.281, 12.924], [4.696, 5.104, 12.439], [4.469, 2.589, 22.205], [9.722, 6.551, 22.59], [0.972, 9.312, 20.82], [2.722, 3.738, 22.642], [2.064, 3.745, 14.55], [6.22, 1.296, 22.576], [3.347, 7.48, 15.431], [2.723, 10.427, 21.099], [0.965, 1.341, 20.62], [6.224, 10.427, 21.103], [4.468, 1.336, 20.619], [8.186, 2.547, 16.566], [9.724, 10.431, 21.106], [9.724, 8.994, 22.638], [9.637, 5.406, 18.93], [4.474, 9.31, 20.814], [7.973, 1.34, 20.624], [4.474, 7.843, 22.209], [1.26, 2.933, 18.799], [8.246, 1.588, 18.467], [0.97, 2.589, 22.21], [8.843, 1.169, 15.375], [6.217, 3.738, 22.632], [0.72, 6.511, 18.432], [7.775, 6.025, 17.984], [6.364, 3.029, 15.072], [7.975, 7.843, 22.21], [3.467, 7.033, 18.047], [6.221, 5.178, 21.109], [2.721, 5.178, 21.115], [5.314, 3.889, 17.992], [1.962, 4.925, 18.886], [0.973, 7.845, 22.215], [9.721, 1.299, 22.58], [2.653, 0.722, 15.352], [2.897, 0.119, 19.053], [10.48, 10.228, 15.621], [9.723, 5.181, 21.116], [7.976, 6.589, 20.628], [3.128, 2.65, 15.971], [9.65, 10.471, 18.995], [6.002, 10.166, 19.009], [7.973, 4.063, 20.823], [7.977, 9.312, 20.817], [6.259, 5.248, 19.077], [2.723, 6.55, 22.586], [9.985, 4.655, 15.268], [2.718, 1.296, 22.571], [0.972, 4.065, 20.828], [6.226, 6.548, 22.58], [4.961, 8.411, 18.591], [8.205, 0.037, 16.951], [4.468, 4.06, 20.818], [7.971, 2.592, 22.21], [9.72, 3.74, 22.642], [2.485, 9.292, 15.986], [7.207, 1.396, 14.376], [0.969, 6.592, 20.632], [1.332, 2.649, 16.917], [6.526, 7.568, 17.889], [5.117, 2.148, 16.601], [10.367, 2.156, 14.394], [3.132, 3.26, 12.858], [3.937, 4.712, 16.513], [1.727, 9.085, 13.787], [1.108, 0.592, 14.014], [0.349, 3.895, 14.191], [3.08, 6.235, 16.577], [1.414, 6.014, 16.571]]}, "structure_after_r2SCAN": {"cell_angstrom": [10.5, 10.5, 28.0], "elements": "Si O O Si O O Si O O O O O O O O O O O Si Si O Si O O O O Si Si O O Si O O Si Si O Si O Si Si O O O O Si Si O O O O O O O Si Si O O O Si Si Si O O Si O O O Si O O O Si O O O O Hf O O O O Hf O O O O Hf O O O O O O Hf O Hf O O Hf O O O O Hf Hf Hf Hf Hf O Hf Hf Hf Hf O Hf Hf Hf O Hf O O O O Hf O Hf O O O O O O O O O O Hf O O Hf O Hf O O O O O O Mg O O Mg V V O", "tags": "00100110100011011001000010011011101100100111100001101101110010010111010111121121111211222212122221221222112121112122112211122111221212221122211211111111111", "positions_angstrom": [[9.808, 4.388, 6.153], [6.827, 3.411, 7.947], [8.888, 6.332, 12.12], [0.954, 9.727, 6.601], [6.502, 7.398, 5.605], [4.657, 6.566, 10.165], [2.923, 4.446, 9.214], [2.878, 5.903, 8.509], [8.623, 7.583, 9.904], [0.759, 0.532, 5.615], [5.803, 4.938, 6.157], [9.678, 7.114, 7.609], [4.229, 2.945, 14.319], [4.744, 10.302, 11.064], [9.866, 4.404, 7.768], [3.497, 8.604, 9.262], [9.729, 0.889, 11.984], [4.779, 7.23, 7.442], [6.358, 0.833, 6.589], [8.528, 0.087, 11.239], [8.28, 4.0, 5.759], [10.03, 7.358, 6.046], [0.396, 3.266, 5.661], [7.738, 0.859, 7.488], [6.31, 4.13, 10.528], [0.888, 8.255, 5.92], [6.811, 3.658, 6.351], [9.248, 7.738, 11.388], [2.234, 9.607, 11.308], [4.859, 0.7, 7.305], [0.019, 3.963, 9.182], [2.877, 7.144, 12.083], [4.973, 2.433, 11.874], [3.263, 0.778, 7.739], [5.82, 3.29, 9.204], [2.882, 4.735, 10.831], [3.914, 7.117, 8.785], [10.159, 9.804, 7.623], [5.645, 1.146, 11.077], [6.037, 6.415, 6.8], [4.265, 3.652, 8.766], [9.502, 3.59, 12.309], [5.841, 1.72, 9.579], [1.58, 3.685, 8.853], [3.783, 5.996, 11.418], [0.844, 1.93, 6.466], [7.196, 6.24, 7.959], [6.655, 10.052, 5.608], [10.175, 5.834, 5.479], [1.387, 2.341, 12.105], [10.335, 5.155, 10.288], [2.39, 1.992, 7.029], [0.356, 7.896, 11.562], [3.393, 9.9, 10.246], [7.415, 8.677, 6.002], [8.545, 9.103, 11.898], [10.041, 2.648, 10.028], [3.098, 0.729, 9.347], [9.21, 0.554, 8.134], [8.287, 7.394, 8.377], [10.386, 2.334, 11.6], [6.299, 2.237, 5.744], [8.869, 8.301, 5.358], [1.771, 8.351, 12.252], [10.222, 1.77, 7.665], [6.756, 3.878, 13.327], [7.118, 0.76, 11.581], [5.79, 3.906, 12.087], [7.6, 8.695, 7.644], [8.888, 0.156, 9.667], [2.43, 9.941, 7.269], [9.985, 5.145, 11.892], [4.196, 9.353, 16.877], [3.214, 2.344, 18.303], [6.425, 4.47, 16.61], [6.067, 8.604, 22.538], [4.433, 0.667, 18.276], [1.091, 8.584, 17.08], [2.569, 8.606, 22.54], [9.597, 2.357, 18.78], [9.16, 7.213, 17.551], [9.615, 9.132, 17.154], [6.077, 2.049, 18.713], [4.314, 6.201, 20.536], [0.677, 5.196, 12.948], [4.685, 5.105, 12.426], [4.312, 2.203, 22.112], [9.565, 6.165, 22.497], [0.816, 8.926, 20.727], [2.566, 3.352, 22.55], [1.832, 3.626, 14.558], [6.063, 0.91, 22.483], [3.235, 7.124, 15.35], [2.566, 10.041, 21.006], [0.808, 0.955, 20.527], [6.068, 10.041, 21.01], [4.312, 0.95, 20.526], [7.913, 2.349, 16.533], [9.567, 10.045, 21.013], [9.567, 8.608, 22.545], [9.461, 5.084, 18.828], [4.317, 8.924, 20.721], [7.816, 0.954, 20.531], [4.317, 7.457, 22.116], [1.038, 2.672, 18.691], [8.034, 1.27, 18.398], [0.813, 2.203, 22.117], [8.518, 1.007, 15.275], [6.06, 3.352, 22.54], [0.488, 6.212, 18.389], [7.527, 5.816, 17.946], [6.124, 2.928, 15.059], [7.818, 7.457, 22.117], [3.075, 6.885, 18.016], [6.064, 4.792, 21.016], [2.564, 4.792, 21.022], [5.056, 3.604, 17.978], [1.766, 4.631, 18.769], [0.816, 7.459, 22.122], [9.564, 0.912, 22.487], [2.398, 0.533, 15.305], [2.993, -0.574, 18.952], [9.973, 10.007, 15.305], [9.566, 4.795, 21.023], [7.819, 6.203, 20.535], [2.879, 2.448, 15.898], [9.487, 10.128, 18.858], [5.857, 9.86, 18.929], [7.816, 3.677, 20.73], [7.82, 8.926, 20.724], [6.143, 4.853, 19.017], [2.566, 6.164, 22.493], [9.699, 4.521, 15.2], [2.562, 0.91, 22.478], [0.815, 3.678, 20.735], [6.069, 6.161, 22.487], [4.605, 8.228, 18.56], [7.958, -0.166, 16.866], [4.311, 3.674, 20.725], [7.814, 2.206, 22.117], [9.563, 3.354, 22.549], [2.507, 9.056, 15.814], [6.885, 1.276, 14.292], [0.812, 6.206, 20.539], [1.075, 2.476, 16.804], [6.196, 7.248, 17.954], [4.872, 1.959, 16.52], [10.11, 2.032, 14.333], [2.933, 3.324, 12.856], [3.646, 4.451, 16.608], [1.676, 8.955, 13.741], [0.782, 0.362, 14.094], [0.121, 3.754, 14.174], [2.821, 5.998, 16.553], [1.147, 5.843, 16.49]]}, "run_times": ["melt and quench of 2 cells with the learned potential PET-MAD, 64 runs (155 atoms): 1,816 to 5,618 s each on 4 vCPUs (AMD EPYC, Intel Xeon).", "r²SCAN relaxation, 128 runs (155 atoms): 90 to 798 s each on 16 vCPUs (AMD EPYC, Intel Xeon).", "HSE06 single point, 4 runs (155 atoms): 434 to 780 s each on 16 vCPUs (AMD EPYC)."]}